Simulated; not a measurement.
{"property": "capture of carriers at a defect's level", "host": "Hf₀.₅Zr₀.₅O₂ in hafnia's polar orthorhombic form, with Hf and Zr in alternate (001) planes", "formula": "HfZrO4", "space_group": "Pc", "defect": "Al on a site of Hf next to Ti on a site of Hf", "symbol": "Al_Hf–Ti_Hf", "level": "(+1/0)", "method": "Every value is calculated by DFT, and not measured, in our plane-wave PAW DFT code. Each is under its method's name: the screened hybrid HSE06; DD-r²SCAN, which is r²SCAN with a share of 1/ε∞ = 0.205 of unscreened exact exchange; the middle-range hybrid HISS; or plain r²SCAN, whose gap is too narrow. The cell has 144 sites, on r²SCAN's lattice, with one mean-value k-point and smooth cutoffs centred on 510 eV (HSE06 and HISS) and 540 eV (DD-r²SCAN and r²SCAN). Each charge's start came from a search of many sites, shapes and spins in r²SCAN and HSE06, on an earlier build. HSE06 relaxed those starts. To find two states that a downhill path joins, one charge's structure is then given the other charge and relaxed. Each method relaxed both states at those spins, and followed each along the line through the minima, with closed shells kept unpolarised. Lower electronic states were searched for at both minima's structures, and not at the other points. The points take a looser SCF tolerance than the default, which moved a test's energy by under 0.2 meV. Where the carrier leaves its orbital on the defect, the difference of the two curves is extended as a straight line. Levels have Kumagai and Oba's correction (Phys. Rev. B 89, 195205), and count from that method's own band edges. The ions beyond the cell are added, as a second vibration that a point charge displaces, to the relaxation energies, Huang–Rhys factors, light, barriers and cross-sections. Cross-sections follow Alkauskas, Yan and Van de Walle (Phys. Rev. B 90, 075202), on each method's anharmonic curves. All take HSE06's electron–phonon coupling with the bands within 26 meV of the edge, uncorrected for the cell's charge, and a point charge's Sommerfeld factor at HSE06's harmonic mean mass. That analysis is by our own code. There is no spin–orbit coupling, dispersion term, vibrational entropy or narrowing of the gap by vibrations.", "lab_check": {"result": "This kind missed most of the marks that were set before it was compared with measurements. Only its levels passed. The figures are HSE06's, mostly for Si, Ge and GaN, and no gate oxide or silicon nitride was checked.", "levels": "Passed in HSE06 and DD-r²SCAN, and missed in the other two. 55 of 57 were found, and missed by 0.13 eV on average (10% of the gap), and by up to 0.67. DD-r²SCAN's missed by 0.13, HISS's by 0.18 and r²SCAN's by 0.28. Differences within a host missed by 0.14 eV, which is 90% of their mean size, though those over 0.2 eV had the right sign in 93% of pairs. The only three in oxides (Ga₂O₃ and ZnO) were all about 0.4 eV too shallow (34 to 71% of their depth). HSE06's gaps of GaN and AlN are 8% too narrow, and the other hybrids' 5 to 16% too wide. Oxides' gaps may be further off.", "relaxation_energies": "Missed. 20 were too large by 0.17 eV on average (53% of the measured mean), as an offset and not a factor, and the other hybrids' were larger still. In GaN about 0.07 eV of that comes from how the measured ones are defined. Changes within a host were good to 28%, and those over 0.1 eV had the right sign in 96% of pairs. Ten phonon energies were 37% too low, largely as they leave out the ions beyond the cell.", "light": "Missed. All 16 energies were too low, by 0.45 eV on average (17%; DD-r²SCAN's missed by 12% and HISS's by 11%) and by up to 1.3 in ZnO, though changes over 0.2 eV within a host all had the right sign. Ten widths in GaN were within 11% on average, but their order was unreliable.", "cross_sections": "Missed badly. 30 of 44 got a value. The 16 that release under three times their relaxation energy were off by a median factor of 10, and by up to 10⁵. The other 14 were off by a median factor of about 6,000, and by up to 10¹⁰ or more, nearly all too low, as were all 7 at attractive centres.", "barriers": "Missed. The cross-sections' own had a value for only 11, which missed by 0.02 eV on average, or as much as their size. Of the 16 classical barriers on the curves, 8 were under 0.1 eV, and the rest were 0.12 to 2.3 eV. So a high barrier or a small cross-section here doesn't show that the real capture is slow."}, "known_error": "A random sample, of 69 levels of 25 defects, was repeated in HSE06 in a cell about twice as large, at one k-point. In gaps over 2 eV the levels moved by 0.3% of the gap on average, the relaxation energies by 1.5% of their mean and the barriers by 5% of theirs. In narrower gaps those were 1.3%, 7% and 27%, the last mostly in a few cases. Cross-sections typically moved under twofold, but at worst by over 10⁵ (in Ge). By the later, fuller set of those repeats, about one in nine distances between the minima, and one in seven Huang–Rhys factors, moved by 10% or more. Searching 26 crossings in all coordinates changed their barriers by about 20% of their mean, and lowered 5 by over 0.1 eV. In a small cell, VASP's HSE06 repeated 172 sums of the two relaxation energies to 0.3% of their mean in the wider gaps, and to 0.5% in the narrower. In one more it ended in another electronic state, and was 55% higher. A barrier that rests on an extended curve is rough. Searching 61 defects again, with three times the random moves, found a lower state at 7 of their 183 stable charges (4%).", "definitions": "Q is the mass-weighted distance along the straight line from the higher charge's minimum (x = 0) to the lower's (x = 1). A charge's relaxation energy is its energy at the other's structure above its own minimum. Its phonon energy is from the cell's curvature along Q about that minimum, and its Huang–Rhys factor counts the phonons in its relaxation. A barrier on the curves is the least classical energy at which the two states meet, with the carrier at its band's edge. Tunnelling or a crossing off the line can make a real activation energy far lower, and a repulsive centre's field adds to it. Marcus's is (released − λ)²/4λ, for the mean relaxation energy λ, where the two are within twofold. A capture is inverted if it releases more than the final charge's relaxation energy. Light's energies are vertical ones, between the level and that band's edge. They're given where they lie in the gap and both charges keep the carrier on the defect, and don't show that it glows. A width is at half height, for a Gaussian. It takes one vibration along the line for all those in the cell, and so is narrower than they would give wherever soft and stiff ones both take part. A cross-section is for direct capture by many phonons alone, into one final structure, and is the coefficient over √(3kT/m), with the density-of-states mass. It leaves out capture through excited or hydrogen-like states, other vibrations, Auger capture and light, so a real one can be far larger. The carrier is taken to be in its band, though many oxides trap holes by themselves. A host's atom between the sites, with an empty site beside it, has sometimes just swung aside by about 1 Å, with its bonds whole. A small v is a vacancy.", "notes_with_values_in_HSE06_unless_they_name_another_method": ["In this host HSE06 traps a hole with no defect, about 0.35 eV from its band's edge. So a defect binds one only by as much as its level is deeper than that.", "Some of these results are doubtful; see the notes after them."], "band_gap_eV": {"HSE06": 5.62, "DD-r²SCAN": 6.33, "HISS": 6.49, "r²SCAN": 4.47}, "level_above_valence_band_eV": {"HSE06": 0.43, "DD-r²SCAN": 0.83, "HISS": 0.93, "r²SCAN": -0.1}, "distance_between_the_minima_u½Å": {"HSE06": 2.92, "DD-r²SCAN": 3.04, "HISS": 3.17, "r²SCAN": 1.9}, "longest_move_of_an_atom_Å": {"HSE06": 0.16, "DD-r²SCAN": 0.17, "HISS": 0.18, "r²SCAN": 0.11}, "part_of_each_relaxation_energy_from_ions_beyond_the_cell_eV": 0.29, "states": [{"charge": 1, "net_spin_μB": 2, "structure_in_HSE06": "One Al lies 0.36 Å from a 7-fold site of Hf, with 6 O at 1.88 to 2.03 Å. One Ti lies on a 7-fold site of Hf, with 6 O at 1.83 to 2.37 Å. Those two atoms are 4.06 Å apart.", "relaxation_is_a_rough_one_from_an_extended_curve_in": "HSE06, DD-r²SCAN and r²SCAN", "relaxation_energy_eV": {"HSE06": 0.93, "DD-r²SCAN": 1.1, "HISS": 1.23, "r²SCAN": 0.64}, "phonon_energy_meV": {"HSE06": 28, "DD-r²SCAN": 29, "HISS": 30, "r²SCAN": 23}, "Huang_Rhys_factor": {"HSE06": 26.0, "DD-r²SCAN": 32.0, "HISS": 35.0, "r²SCAN": 19.0}}, {"charge": 0, "net_spin_μB": 1, "structure_in_HSE06": "One Al lies 0.35 Å from a 7-fold site of Hf, with 6 O at 1.88 to 2.01 Å. One Ti lies on a 7-fold site of Hf, with 7 O at 1.83 to 2.71 Å. Those two atoms are 4.06 Å apart.", "relaxation_energy_eV": {"HSE06": 1.26, "DD-r²SCAN": 1.33, "HISS": 1.43, "r²SCAN": 0.81}, "phonon_energy_meV": {"HSE06": 32, "DD-r²SCAN": 32, "HISS": 32, "r²SCAN": 35}, "Huang_Rhys_factor": {"HSE06": 34.0, "DD-r²SCAN": 36.0, "HISS": 39.0, "r²SCAN": 18.0}}], "electron_capture": {"reaction": "Al_Hf–Ti_Hf(+1) + e⁻ → Al_Hf–Ti_Hf(0)", "centre": "attractive", "energy_released_eV": {"HSE06": 5.19, "DD-r²SCAN": 5.51, "HISS": 5.56, "r²SCAN": 4.57}, "barrier_rests_on_an_extended_curve_in": "HSE06, DD-r²SCAN, HISS and r²SCAN", "barrier_on_the_curves_eV": {"HSE06": "over 2.5", "DD-r²SCAN": "over 2.5", "HISS": "over 2.5", "r²SCAN": "over 2.5"}, "Marcus's_barrier_eV": {"HSE06": "over 2.5", "DD-r²SCAN": "over 2.5", "HISS": "over 2.5", "r²SCAN": "over 2.5"}, "emitted_light_eV": {"HSE06": 3.93, "DD-r²SCAN": 4.18, "HISS": 4.13, "r²SCAN": 3.76}, "its_width_at_0_K_eV": {"HSE06": 0.55, "DD-r²SCAN": 0.55, "HISS": 0.57, "r²SCAN": 0.53}, "doubts_on_the_cross_section": "In HSE06 the capture releases over three times its relaxation energy, where one vibration gives far too little, and other routes usually take over. An attractive centre often captures much faster through its hydrogen-like states.", "direct_multiphonon_cross_section_at_300_K_cm²": {"HSE06": "under 1e-24", "DD-r²SCAN": "under 1e-24", "HISS": "under 1e-24", "r²SCAN": "under 1e-24"}, "in_HSE06": {"coupling_eV_per_u½Å": 0.0057, "coupling_taken_at": "Al_Hf–Ti_Hf(+1)", "Sommerfeld_factor_at_300_K": 9.2}}, "hole_capture": {"reaction": "Al_Hf–Ti_Hf(0) + h⁺ → Al_Hf–Ti_Hf(+1)", "centre": "neutral", "energy_released_eV": {"HSE06": 0.43, "DD-r²SCAN": 0.83, "HISS": 0.93, "r²SCAN": -0.1}, "barrier_rests_on_an_extended_curve_in": "HSE06, DD-r²SCAN, HISS and r²SCAN", "barrier_on_the_curves_eV": {"HSE06": 0.09, "DD-r²SCAN": 0.02, "HISS": 0.03}, "Marcus's_barrier_eV": {"HSE06": 0.1, "DD-r²SCAN": 0.03, "HISS": 0.03, "r²SCAN": 0.23}, "absorbed_light_that_frees_the_carrier_eV": {"HSE06": 1.69, "DD-r²SCAN": 2.15, "HISS": 2.36, "r²SCAN": 0.71}, "doubts_on_the_cross_section": "A value over 1.7e-14 cm² passes what s-wave scattering allows at 300 K, so it only shows that the capture is very fast.", "direct_multiphonon_cross_section_at_300_K_cm²": {"HSE06": 2e-15, "DD-r²SCAN": 2.1e-14, "HISS": 1.2e-14, "r²SCAN": 2.6e-18}, "its_range_among_the_hybrids_in_decades": 1.0, "in_HSE06": {"coupling_eV_per_u½Å": 0.038, "coupling_taken_at": "Al_Hf–Ti_Hf(+1)", "Sommerfeld_factor_at_300_K": 1.0, "coefficient_at_300_K_cm³_per_s": 1.5e-08, "cross_section_cm²": {"150 K": 1.1e-15, "450 K": 2.9e-15}, "its_activation_energy_near_300_K_eV": 0.03}}, "agreement_between_methods": {"the_level_lies": {"in the gap's lower half": "HSE06, DD-r²SCAN and HISS", "outside the gap": "r²SCAN"}, "the_lower_barrier_on_the_curves_is": {"the hole's": "HSE06, DD-r²SCAN, HISS and r²SCAN"}, "the_electron's_capture_is": {"inverted": "HSE06, DD-r²SCAN, HISS and r²SCAN"}, "the_hole's_capture_is": {"not inverted": "HSE06, DD-r²SCAN, HISS and r²SCAN"}, "range_of_λ_among_the_hybrids_as_percent_of_its_mean": 20}, "atoms_in_HSE06": {"orbital_that_takes_the_carrier": "By Löwdin's projections at x = 0.5 and one k-point, which can make like atoms differ, it has 56% on O17 (mostly p), 14% on O15 (mostly p) and 6% on O13 (mostly p), and 85% on the half of the atoms that is furthest from the defect.", "bonds_and_near_distances_that_change_most_Å_from_+1_to_0": ["Zr2–O17 2.176 → 2.043", "Zr1–O15 2.338 → 2.212", "Hf1–O17 2.239 → 2.115", "O16–Zr2 2.143 → 2.267", "Zr3–O17 2.295 → 2.175", "O14–Hf1 2.197 → 2.288"], "columns": "atom | place at x = 0, in Å from the defect's middle | move to x = 1, in Å | moments at x = 0 and 1, in μB | Bader charges likewise", "nearest_atoms": ["Al1 | 1.48 -1.39 0.06 | -0.01 -0.01 -0.01 | 0.01 0.01 | 2.59 2.59", "Ti1 | -1.48 1.39 -0.06 | -0.01 -0.01 -0.01 | 0.00 0.00 | 2.42 2.41", "O1 | -2.12 -0.12 -0.87 | -0.01 -0.01 0.00 | 0.03 0.03 | -1.26 -1.27", "O2 | 0.64 -0.05 -0.96 | 0.00 0.00 0.00 | 0.70 0.69 | -0.99 -1.00", "O3 | -2.74 2.32 1.01 | 0.00 0.00 0.00 | 0.00 0.00 | -1.31 -1.32", "O4 | 1.79 -0.34 1.62 | -0.02 -0.01 0.00 | 0.00 0.00 | -1.45 -1.45", "O5 | 2.56 -2.63 1.07 | -0.03 -0.01 0.01 | 0.00 0.00 | -1.45 -1.45", "O6 | 0.01 -2.31 0.92 | -0.02 0.01 0.01 | 0.00 0.00 | -1.46 -1.46", "O7 | -0.88 0.40 1.51 | -0.01 0.00 0.00 | 0.00 0.00 | -1.30 -1.30", "O8 | -0.45 2.44 -1.37 | -0.01 0.00 0.00 | 0.00 0.00 | -1.35 -1.35", "O9 | 2.89 -0.31 -0.87 | -0.01 0.01 0.00 | 0.21 0.21 | -1.32 -1.32", "O10 | 2.17 -2.63 -1.39 | 0.00 0.01 0.01 | 0.00 0.00 | -1.45 -1.46", "O11 | -0.16 2.71 1.08 | 0.00 0.00 0.00 | 0.00 0.00 | -1.36 -1.36", "O12 | -3.07 2.42 -1.49 | -0.01 0.00 0.00 | 0.00 0.00 | -1.35 -1.36", "Zr1 | 0.88 -3.66 -2.67 | 0.01 -0.01 -0.02 | 0.00 0.00 | 2.75 2.75", "O13 | -6.06 -4.68 -3.46 | -0.06 -0.01 0.00 | 0.04 0.00 | -1.35 -1.37", "O14 | -5.65 -7.39 -6.52 | -0.01 0.00 0.00 | 0.00 0.00 | -1.39 -1.39", "Hf1 | -4.05 -6.44 -5.34 | 0.02 0.05 0.10 | 0.00 0.00 | 2.77 2.78", "O15 | -0.98 -4.77 -3.54 | 0.13 0.03 0.01 | 0.12 0.00 | -1.30 -1.36", "O16 | -5.68 -2.31 -1.43 | 0.01 -0.02 0.00 | 0.00 0.00 | -1.38 -1.38", "O17 | -3.48 -5.31 -3.50 | -0.02 -0.06 0.02 | 0.72 0.00 | -0.89 -1.37", "Zr2 | -4.41 -3.53 -2.66 | 0.06 -0.15 -0.04 | 0.00 0.00 | 2.74 2.74", "Zr3 | -1.66 -6.45 -2.68 | -0.06 0.08 -0.05 | 0.00 0.00 | 2.73 2.74"], "about_those_places": "The cell is periodic, and some of these atoms lie nearer to each other, or to the defect's middle, by their images in the next cell than by these places."}, "curves_in_HSE06": {"columns": "x | Q in u½Å | the cell's energy in eV above its own minimum, of Al_Hf–Ti_Hf(+1) | of Al_Hf–Ti_Hf(0). Brackets mark a point that the curve leaves out, as one charge's electrons are changing their state there or before it, and a dash one that wasn't obtained.", "points": ["-1.76 | -5.13 | 2.603 | –", "-1.29 | -3.78 | 1.402 | –", "-0.85 | -2.50 | 0.604 | (2.832)", "-0.43 | -1.25 | 0.150 | 1.931", "0.00 | 0.00 | 0.000 | 0.969", "0.25 | 0.73 | 0.049 | 0.553", "0.50 | 1.46 | 0.185 | 0.250", "0.75 | 2.19 | 0.380 | 0.064", "1.00 | 2.92 | (0.513) | 0.000", "1.37 | 4.01 | (0.652) | 0.148", "1.75 | 5.11 | (1.087) | 0.612", "2.12 | 6.19 | – | 1.413", "2.50 | 7.30 | – | 2.617"]}, "host_crystal": {"primitive_cell_Å": ["0.0000 5.0511 0.0000", "-0.0077 0.0000 5.0781", "5.2654 0.0000 -0.0080"], "supercell_matrix": [[-2, 1, -1], [1, -2, -1], [-1, -2, 1]], "nearest_image_Å": 12.5, "means_over_directions_in_r²SCAN": {"optical_permittivity": 4.88, "static_permittivity": 23.6, "mean_longitudinal_optical_phonon_meV": 83}, "masses_of_one_band_and_valley_in_HSE06": {"electron": {"density_of_states": 1.8, "harmonic_mean": 1.8}, "hole": {"density_of_states": 2.5, "harmonic_mean": 1.7}}}, "notes_on_the_results": {"notes_with_values_in_HSE06_unless_they_name_another_method": ["This Al_Hf–Ti_Hf(+1) lies 0.21 eV above the lowest that was found at that charge, and so is metastable. The level between the two charges' lowest states is at 0.64 eV from the valence band's edge.", "The search for starts, in HSE06 or r²SCAN, met a state well under its own lowest Al_Hf–Ti_Hf(+1), at this charge or another, in which the host had rearranged further or another defect had formed. That state wasn't taken as a start.", "The search for starts, in HSE06 or r²SCAN, met a state well under its own lowest Al_Hf–Ti_Hf(0), at this charge or another, in which the host had rearranged further or another defect had formed. That state wasn't taken as a start.", "In HISS the carrier changes its orbital on the defect between the minima. The curves keep to one orbital, so barriers beyond that change are less sure.", "In r²SCAN the level lies outside the gap, so one of the two charges would give up its carrier to a band.", "With no defect, this host traps two holes in HSE06 as an O–O bond, and this level is little deeper than that, if at all. "]}, "run_times": ["HSE06 relaxation and search for lower electronic states in our DFT code, 4 runs (144 atoms): 41 to 58 s each on one H100.", "HSE06 in our DFT code: both charges' relaxations, the points of both curves, and the searches for lower electronic states (144 atoms): 300 s on one H100.", "HSE06 relaxation of the perfect supercell, and band edges in the primitive cell, in our DFT code (144 atoms): 24 s on one H200.", "HSE06 electron–phonon couplings with the band edges in our DFT code (144 atoms): 126 s on one H100.", "DD-r²SCAN in our DFT code: both charges' relaxations, the points of both curves, and the searches for lower electronic states (144 atoms): 338 s on one H100.", "DD-r²SCAN relaxation of the perfect supercell, and band edges in the primitive cell, in our DFT code (144 atoms): 24 s on one H200.", "HISS in our DFT code: both charges' relaxations, the points of both curves, and the searches for lower electronic states (144 atoms): 380 s on one H100.", "HISS relaxation of the perfect supercell, and band edges in the primitive cell, in our DFT code (144 atoms): 34 s on one H200.", "r²SCAN in our DFT code: both charges' relaxations, the points of both curves, and the searches for lower electronic states (144 atoms): 1,500 s on 32 vCPUs (AMD EPYC 9755).", "r²SCAN relaxation of the perfect supercell, and band edges in the primitive cell, in our DFT code (144 atoms): 17 s on 32 vCPUs (AMD EPYC)."]}